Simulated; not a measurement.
{"series": "one dangling bond's passivants (at H183, a dangling bond on Si, backed by three C) in a stack of SiO₂ on the polar faces of 4H-SiC (model 2), by the passivant", "what_changes": "the passivant", "about": "These values are gathered from the members' own records, and the series may have further members that aren't given here. A pair of members is compared in the methods that have both. The methods disagree on it if two put it in opposite orders, each by more than any stated margin, and it's otherwise too close to tell if one is within that margin. Signs are counted likewise. A percentage is null where the mean size is within the margin. Agreement between methods doesn't show that they're right.", "quantities": [{"quantity": "the binding energy against the free atoms or radicals, in eV, with the Fermi level at mid-gap in 4H-SiC", "methods_and_checks": ["Plane-wave PAW DFT, with waves that fade out about a cutoff of 510 eV and end at 561, the one k-point (¼, ¼, ¼) and 0.01 eV of Gaussian smearing. The meta-GGA r²SCAN and the screened hybrid HSE06 each relaxed all the atoms, at a fixed lattice. The learned potential PET-MAD proposed the forms. Each defect is in its lowest held charge, and a group such as OH is whole unless a note says otherwise. A layer's band edges are calculated apart, in the same functional on a k-mesh, and lined up by the potential at its inner atoms. They are the bulk material's, and lack a thin layer's confinement, though a monolayer's are those of the lone sheet. A crystal's have r²SCAN's shift from spin–orbit coupling, which nothing else has, and a glass's lie in the tails of its bands. Against 10 measured activation energies of H₂'s reaction with dangling bonds and of the H's loss, with zero-point terms, HSE06 was 0.35 eV off on average (16% of their size). That missed our marks, but beat predicting no change between like cases. The others' mean misses were: HISS 0.36 eV (17%), r²SCAN 0.39 eV (18%). At the Si and Ge of a channel, its barriers counted from H₂ in the gas were on average 0.33 eV too low (21%), and its energies to free an H atom 0.48 eV too high (18%). Some of the measured barriers count from H₂ dissolved in the oxide, which could move that first error by 0.1 eV (6%) either way. Those are all in Si, SiGe, SiC or SiO₂, and no other material's, passivant's or step's energy was checked. r²SCAN's anharmonic X–H stretches were on average 2.6% from 12 measured ones, some of them on free surfaces. That failed our check, as it did no better between like cases than predicting no change. Against 10 measured levels of dangling bonds at Si and SiC under SiO₂, HSE06 was 0.58 eV off on average (28% of the gap). That failed our check, as it did no better between like cases than predicting no change. On Si its +1/0 levels were on average 0.31 eV too low (28%), and its 0/−1 levels 0.13 eV too high (12%). On SiC those of a C adatom over a second-layer C, which may not be the measured centre, were 2.01 eV too high (62%). On the hollow site, which was tried afterwards, its +1/0 level was 0.43 eV too low (13%), and its 0/−1 level 0.92 eV too high (28%). Against 46 measured levels of main-group defects in bulk crystals, placed in the middle of such stacks' channels, HSE06 gave a value for 43, and was 0.13 eV off on average (7% of the gap). That missed our marks, but beat predicting no change between like cases. Against 24 measured levels of transition metals placed likewise, HSE06 was 0.18 eV off on average (13% of the gap). That passed our check. Against 9 measured levels in insulators, which are less surely assigned, HSE06 gave a value for 7, and was 0.54 eV off on average (8% of the insulator's calculated gap), mostly too low. That missed our marks, but beat predicting no change between like cases. Against 36 measured valence offsets at insulators, HSE06 was 0.73 eV off on average (36% of their size), mostly too low. That missed our marks, but beat predicting no change between like cases. HSE06's isotropic hyperfine couplings were a median of 22% from 9 measured ones. That missed our marks, but beat predicting no change between like cases. For SiO₂ on the polar faces of 4H-SiC (model 2), the HSE06 barrier for holes from 4H-SiC into amorphous SiO₂, at its (0001) face, is 0.59 eV (21%) under the median of 4 laboratories' measurements, which span 1.1 eV. For SiO₂ on the polar faces of 4H-SiC (model 2), the HSE06 barrier for electrons from the valence edge of 4H-SiC into amorphous SiO₂, at its (0001) face, is 0.77 eV (13%) under one laboratory's measurement. On SiO₂ on the polar faces of 4H-SiC (model 2): The disorder of so small a cell leaves a built-in field of about 0.6 V/nm in the film, in HSE06, which shifts its levels with depth."], "members": [{"member": "Cl", "note": "At mid-gap HSE06 has the charge +1 when bare, and 0 with the passivant. The stack was built round an H atom at this site, so a larger passivant may have less room than one that was there as the insulator grew.", "HSE06": 2.41, "HISS": 2.45, "r²SCAN": 2.77}, {"member": "F", "note": "At mid-gap HSE06 has the charge +1 when bare, and 0 with the passivant. The stack was built round an H atom at this site, so a larger passivant may have less room than one that was there as the insulator grew.", "HSE06": 5.8, "HISS": 5.93, "r²SCAN": 6.22}, {"member": "H", "note": "At mid-gap HSE06 has the charge +1 when bare, and 0 with the passivant.", "HSE06": 3.54, "HISS": 3.6, "r²SCAN": 3.77}, {"member": "OH", "note": "At mid-gap HSE06 has the charge +1 when bare, and 0 with the passivant. The stack was built round an H atom at this site, so a larger passivant may have less room than one that was there as the insulator grew.", "HSE06": 4.53, "HISS": 4.66, "r²SCAN": 4.88}], "agreement": {"margin": 0.05, "all methods": {"on_each_member's_sign": {"agree": 4, "disagree": 0}, "on_each_pair's_order": {"agree": 6, "disagree": 0}}, "HISS against HSE06": {"on_each_member's_sign": {"agree": 4, "disagree": 0}, "on_each_pair's_order": {"agree": 6, "disagree": 0}, "mean_difference": 0.09, "mean_absolute_difference_as_percent_of_the_mean_size": 2.2, "mean_absolute_difference_in_changes_between_members_as_percent_of_their_mean_size": 3.0}, "r²SCAN against HSE06": {"on_each_member's_sign": {"agree": 4, "disagree": 0}, "on_each_pair's_order": {"agree": 6, "disagree": 0}, "mean_difference": 0.34, "mean_absolute_difference_as_percent_of_the_mean_size": 8.4, "mean_absolute_difference_in_changes_between_members_as_percent_of_their_mean_size": 5.2}}}, {"quantity": "the energy that passivation takes up, in eV, with atoms exchanged with their elements and the Fermi level at mid-gap in 4H-SiC", "methods_and_checks": ["Plane-wave PAW DFT, with waves that fade out about a cutoff of 510 eV and end at 561, the one k-point (¼, ¼, ¼) and 0.01 eV of Gaussian smearing. The meta-GGA r²SCAN and the screened hybrid HSE06 each relaxed all the atoms, at a fixed lattice. The learned potential PET-MAD proposed the forms. Each defect is in its lowest held charge, and a group such as OH is whole unless a note says otherwise. A layer's band edges are calculated apart, in the same functional on a k-mesh, and lined up by the potential at its inner atoms. They are the bulk material's, and lack a thin layer's confinement, though a monolayer's are those of the lone sheet. A crystal's have r²SCAN's shift from spin–orbit coupling, which nothing else has, and a glass's lie in the tails of its bands. Against 10 measured activation energies of H₂'s reaction with dangling bonds and of the H's loss, with zero-point terms, HSE06 was 0.35 eV off on average (16% of their size). That missed our marks, but beat predicting no change between like cases. The others' mean misses were: HISS 0.36 eV (17%), r²SCAN 0.39 eV (18%). At the Si and Ge of a channel, its barriers counted from H₂ in the gas were on average 0.33 eV too low (21%), and its energies to free an H atom 0.48 eV too high (18%). Some of the measured barriers count from H₂ dissolved in the oxide, which could move that first error by 0.1 eV (6%) either way. Those are all in Si, SiGe, SiC or SiO₂, and no other material's, passivant's or step's energy was checked. r²SCAN's anharmonic X–H stretches were on average 2.6% from 12 measured ones, some of them on free surfaces. That failed our check, as it did no better between like cases than predicting no change. Against 10 measured levels of dangling bonds at Si and SiC under SiO₂, HSE06 was 0.58 eV off on average (28% of the gap). That failed our check, as it did no better between like cases than predicting no change. On Si its +1/0 levels were on average 0.31 eV too low (28%), and its 0/−1 levels 0.13 eV too high (12%). On SiC those of a C adatom over a second-layer C, which may not be the measured centre, were 2.01 eV too high (62%). On the hollow site, which was tried afterwards, its +1/0 level was 0.43 eV too low (13%), and its 0/−1 level 0.92 eV too high (28%). Against 46 measured levels of main-group defects in bulk crystals, placed in the middle of such stacks' channels, HSE06 gave a value for 43, and was 0.13 eV off on average (7% of the gap). That missed our marks, but beat predicting no change between like cases. Against 24 measured levels of transition metals placed likewise, HSE06 was 0.18 eV off on average (13% of the gap). That passed our check. Against 9 measured levels in insulators, which are less surely assigned, HSE06 gave a value for 7, and was 0.54 eV off on average (8% of the insulator's calculated gap), mostly too low. That missed our marks, but beat predicting no change between like cases. Against 36 measured valence offsets at insulators, HSE06 was 0.73 eV off on average (36% of their size), mostly too low. That missed our marks, but beat predicting no change between like cases. HSE06's isotropic hyperfine couplings were a median of 22% from 9 measured ones. That missed our marks, but beat predicting no change between like cases. For SiO₂ on the polar faces of 4H-SiC (model 2), the HSE06 barrier for holes from 4H-SiC into amorphous SiO₂, at its (0001) face, is 0.59 eV (21%) under the median of 4 laboratories' measurements, which span 1.1 eV. For SiO₂ on the polar faces of 4H-SiC (model 2), the HSE06 barrier for electrons from the valence edge of 4H-SiC into amorphous SiO₂, at its (0001) face, is 0.77 eV (13%) under one laboratory's measurement. On SiO₂ on the polar faces of 4H-SiC (model 2): The disorder of so small a cell leaves a built-in field of about 0.6 V/nm in the film, in HSE06, which shifts its levels with depth."], "members": [{"member": "Cl", "note": "At mid-gap HSE06 has the charge +1 when bare, and 0 with the passivant. The stack was built round an H atom at this site, so a larger passivant may have less room than one that was there as the insulator grew.", "HSE06": -1.11, "HISS": -1.24, "r²SCAN": -1.47}, {"member": "F", "note": "At mid-gap HSE06 has the charge +1 when bare, and 0 with the passivant. The stack was built round an H atom at this site, so a larger passivant may have less room than one that was there as the insulator grew.", "HSE06": -5.03, "HISS": -5.28, "r²SCAN": -5.36}, {"member": "H", "note": "At mid-gap HSE06 has the charge +1 when bare, and 0 with the passivant.", "HSE06": -1.27, "HISS": -1.33, "r²SCAN": -1.44}, {"member": "N in place of the Si", "note": "At mid-gap HSE06 has the charge +1 when bare, and 0 with the passivant.", "HSE06": 2.97, "HISS": 3.33, "r²SCAN": 2.82}, {"member": "OH", "note": "At mid-gap HSE06 has the charge +1 when bare, and 0 with the passivant. The stack was built round an H atom at this site, so a larger passivant may have less room than one that was there as the insulator grew.", "HSE06": -4.14, "HISS": -4.43, "r²SCAN": -4.43}], "agreement": {"margin": 0.05, "all methods": {"on_each_member's_sign": {"agree": 5, "disagree": 0}, "on_each_pair's_order": {"agree": 9, "disagree": 0, "too_close_to_tell": 1}}, "HISS against HSE06": {"on_each_member's_sign": {"agree": 5, "disagree": 0}, "on_each_pair's_order": {"agree": 10, "disagree": 0}, "mean_difference": -0.074, "mean_absolute_difference_as_percent_of_the_mean_size": 7.5, "mean_absolute_difference_in_changes_between_members_as_percent_of_their_mean_size": 7.8}, "r²SCAN against HSE06": {"on_each_member's_sign": {"agree": 5, "disagree": 0}, "on_each_pair's_order": {"agree": 9, "disagree": 0, "too_close_to_tell": 1}, "mean_difference": -0.26, "mean_absolute_difference_as_percent_of_the_mean_size": 9.0, "mean_absolute_difference_in_changes_between_members_as_percent_of_their_mean_size": 3.0}}}]}